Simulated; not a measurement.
{"formula": "Ga2ZrBr6", "space_group": "P2_1/c", "property": "relaxed structure and formation energy", "method": {"name": "r²SCAN+rVV10", "program": "dft"}, "notes": ["The hull is built from a list of measured and predicted phases of these elements, in the same method. Most of those were relaxed by a learned potential and then loosely by DFT, which in a few left the potential's cell as it was.", "In our tests the cohesive energies of 22 transition metals missed by 0.4 eV per atom on average, and a compound carries its elements' errors in proportion.", "A label such as Br1 counts that element's sites, in the structure's order.", "The gap of a halide in r²SCAN+rVV10 is typically 25 to 35% too narrow, by our tests."], "values": {"formation_energy_eV_per_atom": -1.132, "energy_above_hull_meV_per_atom": 27, "cohesive_energy_eV_per_atom": 3.46, "band_gap_eV": 2.26, "gap_is_direct": false, "least_direct_gap_eV": 2.29, "density_g_per_cm3": 4.34, "volume_Å3_per_atom": 30.22, "magnetic_order": "none", "dimensions_of_bonding": 3, "is_polar": false, "nearest_neighbours_Å": {"Zr–Br": 2.62, "Ga–Br": 3.01}, "neighbours": {"Ga": "7 Br at 3.01 to 3.44 Å [1 more Br at 3.85 Å]", "Zr": "6 Br (2 at 2.62, 2 at 2.63 and 2 at 2.65 Å) [ZrBr₆ octahedron]", "Br1": "1 Zr at 2.63 Å and 2 Ga at 3.01 and 3.09 Å", "Br2": "1 Zr at 2.62 Å and 2 Ga at 3.07 and 3.44 Å", "Br3": "1 Zr at 2.65 Å and 3 Ga (1 at 3.07, 1 at 3.12 and 1 at 3.38 Å)"}, "lowest_mixture_of_other_formulas": [{"formula": "ZrBr4", "space_group": "P2/c", "share_of_atoms": 0.556, "formation_energy_eV_per_atom": -1.582, "structure_is_by_analogy": true}, {"formula": "GaBr2", "space_group": "C2/m", "share_of_atoms": 0.333, "formation_energy_eV_per_atom": -0.838, "structure_is_from": "Alexandria"}, {"formula": "Ga", "share_of_atoms": 0.111}], "energy_above_that_mixture_meV_per_atom": 27}, "structure": {"cell": {"a": 7.037, "b": 7.612, "c": 12.06, "beta": 122.66}, "sites": [["Ga", "4e", 0.3115, 0.1081, 0.7814], ["Zr", "2a", 0, 0, 0], ["Br", "4e", 0.1284, 0.0247, 0.2487], ["Br", "4e", 0.23, 0.7067, 0.055], ["Br", "4e", 0.3566, 0.1839, 0.0488]], "relaxed_in": "r²SCAN+rVV10", "before_relaxation": {"source": "a calculated one from the Alexandria database", "space_group": "P2_1/c", "cell": {"a": 7.267, "b": 8.038, "c": 12.461, "beta": 121.4}, "sites": [["Ga", "4e", 0.3253, 0.1131, 0.8011], ["Zr", "2a", 0, 0, 0], ["Br", "4e", 0.097, 0.0441, 0.2351], ["Br", "4e", 0.2328, 0.7244, 0.0688], ["Br", "4e", 0.3481, 0.1753, 0.0483]]}}, "notes_on_the_results": {"notes": ["DFT reaches this structure both by itself and after a learned potential has taken the relaxation's first steps. No distortion of lower symmetry was looked for, except any that an order of spins or orbitals brings, so the crystal may be unstable against one.", "Through its 7 Br, Ga shares edges with 3 Ga and 3 Zr, and corners with 4 Ga and 1 Zr. Through its 6 Br, Zr shares edges with 6 Ga, and corners with 2 Ga.", "The formation energy is relative to α-Ga, ω-Zr (lower in r²SCAN+rVV10 than its usual form) and solid Br₂.", "Learned potentials relaxed some other structures of this formula and put them higher, and DFT didn't calculate them, so one may still be lower. The nearest is in space group P4/mnc, and is estimated to lie about 30 meV per atom higher.", "The relaxed crystal is itself among the listed phases, one from Alexandria.", "No moments survive from a start with parallel spins.", "The band gap is indirect, from the zone-boundary point k = (0.5, 0, 0) to Γ. The least direct gap lies at the zone-boundary point k = (0.5, 0, 0). Here k is in the reciprocal axes of the conventional cell."], "on_the_method": {"known_error": "On compounds with a large volume per atom in our tests, it missed measured formation enthalpies by 0.06 eV per atom and volumes by 1.7% on average. Its competing phases and elements may have used any of our builds. Put on one zero, their energies agreed within 0.13 meV per atom in nine of ten, but about one magnetic run in fifty ended in another state."}}, "run_times": {"relaxation_and_ground_state": ["The learned potential PET-MAD, first guess at the structure, which DFT may not use (18 atoms): 18 s on 4 vCPUs (AMD EPYC).", "r²SCAN+rVV10 single point, 2 runs (18 atoms, 24 k-points, spin-polarised): 13 to 19 s each on 16 vCPUs (Intel Xeon).", "r²SCAN+rVV10 relaxation, 3 runs (18 atoms): from 10 s (12 k-points, 6 steps) to 18 s (24 k-points, 9 steps) on 16 vCPUs (Intel Xeon), summing to 39 s.", "r²SCAN+rVV10 single point with band energies, 2 runs (18 atoms, 24 k-points): 10 s (bands at 21 k-points) and 17 s (bands at 54 k-points) on 16 vCPUs (Intel Xeon).", "Together these used 27 vCPU-minutes."]}}